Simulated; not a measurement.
{"formula": "Na3Cu(AsO4)(CO3)", "space_group": "P2_1/m", "property": "altermagnetism and spin splitting", "method": {"name": "r²SCAN+U (U = 3 eV on Cu)", "program": "dft", "known_error": "Its classing of a given order agreed with a second analysis for all 137 antiferromagnets in our tests, so it is as sure as the calculated order and structure."}, "notes": ["In the calculated order, spins are opposed in half of the Cu–Cu pairs at 4.91 Å and in half at 5.13 Å. The real crystal's pattern can be another.", "The remaining notes are on the crystal's structure and ground state.", "In our tests on ten oxides and oxychlorides of divalent Cu, the gap in r²SCAN with a U missed measured ones by 0.4 eV on average, and was from 1.0 too narrow to 0.4 too wide.", "r²SCAN+U can choose the wrong magnetic order, or give one to a crystal that really has none."], "values": {"is_altermagnet": false, "largest_spin_moment_within_a_sphere_μB": 0.73}, "structure": {"cell": {"a": 5.176, "b": 6.604, "c": 9.151, "beta": 91.47}, "sites": [["Na", "2e", 0.2166, 0.25, 0.0879], ["Na", "4f", 0.2457, 0.4982, 0.7462], ["Cu", "2e", 0.7767, 0.25, 0.6504], ["C", "2e", 0.7131, 0.25, 0.9445], ["As", "2e", 0.3211, 0.25, 0.4219], ["O", "2e", 0.183, 0.25, 0.5839], ["O", "2e", 0.4834, 0.25, 0.8916], ["O", "2e", 0.6496, 0.25, 0.447], ["O", "2e", 0.7591, 0.25, 0.0834], ["O", "2e", 0.9101, 0.25, 0.8585], ["O", "4f", 0.2444, 0.0503, 0.3119]], "relaxed_in": "r²SCAN+U (U = 3 eV on Cu)", "starting_structure": "a calculated one from the Materials Project"}, "ground_state": {"method": "r²SCAN+U", "program": "dft", "energy_above_hull_meV_per_atom": 0, "magnetic_order": "antiferromagnetic"}, "notes_on_the_results": {"notes": ["It isn't an altermagnet, since a translation takes one spin's atoms to the other's, which makes the two spins' bands the same at every k-point. None of the orders that were searched is one."]}}